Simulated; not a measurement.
{"formula": "ScThI6", "space_group": "P-31m", "property": "electric field gradients and quadrupole couplings", "method": {"name": "r²SCAN+rVV10", "program": "dft", "known_error": "In our tests on 74 crystals, none a known magnet or with a U, 83 quadrupole couplings lay typically 10% from the measured ones, but small ones can be far off, and in four salts with nearly degenerate d orbitals Fe's Mössbauer splittings were mostly 1.6 to 3 times too large."}, "notes": ["The gradients are for atoms at rest. Vzz is the tensor's principal value of largest size. A coupling is the size of eQVzz/h, for the isotope's tabulated quadrupole moment Q (Stone, IAEA, INDC(NDS)-0833, 2021).", "Spin–orbit coupling is left out, which can move the gradients at and beside Th and I. In our tests it moved some heavy elements' by next to nothing, and Bi's in Bi₂Se₃ by over half.", "We haven't compared a gradient at Th with measurement, so the known error doesn't cover it.", "The gradients are those of the magnetic state, whose order, uneven filling of the orbitals or slight distortion can give a site a gradient or an asymmetry that the structure's symmetry forbids. Where it makes a site's atoms differ, the largest is given. An NQR line leaves out the hyperfine field of that order, which would split it.", "The remaining notes are on the crystal's structure and ground state.", "Without a U, the gap in r²SCAN+rVV10 of a compound with moments on an open d shell can be several times too narrow.", "r²SCAN+rVV10 can choose the wrong magnetic order, or give one to a crystal that really has none."], "values": {"sites": {"Sc": {"Vzz_1e21_V_per_m2": -3.68, "asymmetry": 0.0, "isotope": "45Sc", "quadrupole_coupling_size_MHz": 19.6, "highest_NQR_line_MHz": 4.2}, "Th": {"Vzz_1e21_V_per_m2": -18.7, "asymmetry": 0.0, "isotope": "229Th", "quadrupole_coupling_size_MHz": 1405, "highest_NQR_line_MHz": 421}, "I": {"Vzz_1e21_V_per_m2": -14.7, "asymmetry": 0.79, "Vzz_axis": "at right angles to c", "isotope": "127I", "quadrupole_coupling_size_MHz": 244, "highest_NQR_line_MHz": 66.9}}}, "structure": {"cell": {"a": 7.385, "c": 7.143}, "sites": [["Sc", "1a", 0, 0, 0], ["Th", "1b", 0, 0, 0.5], ["I", "6k", 0.3296, 0, 0.2346]], "relaxed_in": "r²SCAN+rVV10", "starting_structure": "a calculated one from the Alexandria database"}, "ground_state": {"method": "r²SCAN+rVV10", "program": "dft", "energy_above_hull_meV_per_atom": 10, "magnetic_order": "antiferromagnetic"}, "notes_on_the_results": {"notes": ["By Löwdin's projections, I's p orbital along the axis of Vzz holds 1.83 electrons, and the two across it 1.71 each on average. These counts move charge from anions to cations, so they compare only between sites with like neighbours, and to about 0.03 electron. In our tests an imbalance of under 0.2 electron followed the gradient poorly.", "The remaining notes are on the crystal's structure and ground state.", "The crystal's relaxation began in space group C2/m with 8 atoms in the primitive cell, and ended within 0.03 Å of the higher symmetry of space group P-31m."]}, "run_times": {"this_property": ["r²SCAN+rVV10 single point with electric field gradients (16 atoms, 72 k-points, spin-polarised): 95 s on 16 vCPUs (Intel Xeon).", "r²SCAN+rVV10 single point (16 atoms, 72 k-points, spin-polarised): 2.3 min on 16 vCPUs (Intel Xeon).", "Together these used 62 vCPU-minutes."]}}